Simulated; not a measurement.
{"formula": "SrTi4O8", "space_group": "C2/m", "property": "surface energy and band edges", "of": {"face": "(0 0 1)", "termination": "half a plane of Sr, with 4 O at 1.95 Å beneath it as cut"}, "method": {"name": "r²SCAN+U (U = 1.4 eV on Ti) on a slab", "program": "dft", "known_error": "Magnets with a gap are untested, and on ten faces of other crystals ionisation energies were on average 0.8 eV too low in r²SCAN and 0.4 eV off in HSE06, and up to 1.7 and 1.1 too low. No slab in those tests had a U."}, "notes": ["The slab was started in the crystal's magnetic order, and no other was tried at the face.", "The band edges are the crystal's own, and leave out the face's states in the gap.", "The moments are sizes, for each element's outermost atoms, however deep those lie. Each is within a sphere whose radius is about 0.4 of its atom's shortest bond, so a change in that bond at the face changes the value by that alone.", "The cut leaves half of one plane on each side, and a face that ends in a whole plane can have very different values.", "The cut breaks 9.6 Sr–O (2.56 to 2.58 Å) bonds per nm², for the two new faces together.", "The slab is bare and stoichiometric. A learned potential (PET-OMat) chose its cut and starting positions, from which r²SCAN+U relaxed it, with its middle held. A reconstruction may have been missed.", "The remaining notes are on the crystal's structure and ground state.", "r²SCAN+U can choose the wrong magnetic order, or give one to a crystal that really has none.", "A U can give moments to a compound with one d electron that really has none, as it does the metal SrVO₃, and VO₂, whose ions really pair.", "With a U, an order of the d orbitals can distort a crystal far more than it really does."], "caution": "Some of these results are doubtful; see the notes after them.", "values": {"surface_energy_J_per_m2": 0.65, "ionisation_energy_eV": 1.37, "electron_affinity_eV": 0.68, "gap_at_face_eV": 0.59, "filled_surface_states_above_valence_top_eV": 0.1, "tensile_surface_stress_averaged_over_directions_N_per_m": -0.5, "outer_atoms_move_out_from_slab_middle_A": {"Sr": -0.36}, "moment_within_spheres_of_topmost_atoms_μB": {"Ti": {"least": 0.01, "greatest": 0.59}}, "their_moment_within_spheres_in_the_crystal_μB": {"Ti": {"least": 0, "greatest": 0.67}}}, "structure": {"cell": {"a": 10.42, "b": 5.98, "c": 6.841, "beta": 119.35}, "sites": [["Sr", "2a", 0, 0, 0], ["Ti", "2c", 0, 0, 0.5], ["Ti", "2d", 0, 0.5, 0.5], ["Ti", "4f", 0.25, 0.25, 0.5], ["O", "4i", 0.2201, 0, 0.6626], ["O", "4i", 0.2681, 0, 0.3236], ["O", "8j", 0.0346, 0.2509, 0.3248]], "relaxed_in": "r²SCAN+U (U = 1.4 eV on Ti)", "starting_structure": "a calculated one from the Alexandria database", "slab": {"atoms": 78, "thickness_A": 17.9, "surface_cell": {"a": 5.98, "b": 10.42, "gamma": 90.0}}}, "ground_state": {"method": "r²SCAN+U", "program": "dft", "energy_above_hull_meV_per_atom": 89, "magnetic_order": "antiferromagnetic", "kind_of_order_is_decided_in_this_method": false}, "notes_on_the_results": {"notes": ["Those differ slightly, which adds to the error of any difference between the runs, and can by itself fail a check.", "The ionisation energy lies outside the usual range, so it may be wrong.", "A calculation of the band edges in HSE06 failed, since the slab's spins changed in one of its runs.", "In the slab's middle, the orbitals that have a U started from the crystal's own filling. Near its faces they went on from a thinner slab's, which had started from that too. The free atoms were slightly shaken. Some or all of the outer Ti ions ended in another filling than the crystal's. The outer ions' other fillings weren't searched, and one may lie lower.", "The remaining notes are on the crystal's structure and ground state.", "The crystal's relaxation began in space group R-3m with 13 atoms in the primitive cell, and didn't keep that symmetry.", "The magnetic order is undecided, since the states that were compared may fill their orbitals differently.", "Against the structure on which the magnetic orders were first compared, the lowest one's relaxation strains the crystal by up to 1.6% and shifts atoms by up to 0.10 Å."]}, "run_times": {"this_property": ["The learned potential PET-OMat, first guess at the structure, which DFT may not use (26 atoms): 11 s on 4 vCPUs (AMD EPYC).", "The learned potential PET-OMat, screening and relaxations of candidate slabs, 4 runs: from 72 s (at most 96 atoms, 1 face) to 4.8 min (at most 200 atoms, 5 faces) on 16 vCPUs (AMD EPYC), summing to 12 min.", "r²SCAN+U single point, 12 runs (spin-polarised): from 32 s (52 atoms, 6 k-points, cell with vacuum) to 27 min (78 atoms, 15 k-points, cell with vacuum) on 16 vCPUs, summing to 58 min.", "r²SCAN+U single point (130 atoms, 40 k-points, spin-polarised, cell with vacuum): 36 min on 32 vCPUs (Intel Xeon).", "r²SCAN+U single point, with its SCF unconverged, 3 runs (spin-polarised, cell with vacuum): from 82 min (78 atoms, 60 k-points) to 2.1 h (130 atoms, 15 k-points) on 32 vCPUs, summing to 5.0 h.", "r²SCAN+U single point, out of memory, 2 runs (spin-polarised, cell with vacuum): 20 s (130 atoms, 15 k-points) and 24 s (78 atoms, 60 k-points) on 32 vCPUs (Intel Xeon).", "r²SCAN+U relaxation in a fixed cell, 7 runs (spin-polarised): from 1.8 min (26 atoms, 105 k-points, 9 steps) to 34 min (78 atoms, 8 k-points, cell with vacuum, 16 steps) on 16 vCPUs, summing to 88 min.", "r²SCAN+U single point with band energies, 3 runs (spin-polarised): from 42 s (26 atoms, 75 k-points, bands at 1 k-point) to 15 min (78 atoms, 25 k-points, bands at 29 k-points, cell with vacuum) on 16 vCPUs (Intel Xeon), summing to 21 min.", "r²SCAN+U single point with band energies (26 atoms, 18 k-points, bands at 1 k-point, spin-polarised): 42 s on 4 vCPUs (Intel Xeon).", "HSE06 single point with band energies (26 atoms, 18 k-points, bands at 6 k-points, spin-polarised): 2.3 min on 16 vCPUs (Intel Xeon).", "HSE06 single point (52 atoms, 6 k-points, spin-polarised, cell with vacuum): 1.9 h on 16 vCPUs (AMD EPYC).", "r²SCAN+U single point (130 atoms, 15 k-points, spin-polarised, cell with vacuum): 2.9 h on 32 vCPUs (Intel Xeon).", "r²SCAN+U relaxation in a fixed cell (52 atoms, 16 k-points, spin-polarised, cell with vacuum, 11 steps): 1.9 h on 16 vCPUs (Intel Xeon).", "Together these used 382 vCPU-hours.", "These runs were for 4 cuts of its faces together."]}}